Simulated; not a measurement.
{"formula": "Hf2MnRu", "space_group": "P4/mmm", "property": "Bader charges", "method": {"name": "r²SCAN, with Bader's analysis of the density", "program": "our DFT code", "known_error": "In our tests on over 100 crystals, our DFT code's and VASP's mean charges of an element differed by 0.01 e in the median, and by about 0.3 e at most, in perchlorates, where our DFT code's match a calculation with all the electrons."}, "notes": ["A Bader charge is not an oxidation state: in a salt it's usually smaller, and in an alloy it also counts how the atoms share the space.", "Our own script averages the atoms' charges, and gives any maximum of the density on a bond between two like atoms of a non-metal or metalloid to those atoms.", "Electrons between the atoms, as in an electride, count as an atom's unless the density has a maximum there.", "The values leave out spin–orbit coupling.", "The remaining notes are on the crystal's structure and ground state.", "r²SCAN can give a metal moments that are too large, or that the real one lacks, and can choose the wrong order."], "caution": "The crystal's structure or ground state is in some doubt; see the notes after the results.", "values": {"mean_charges_e": {"Hf": 1.27, "Mn": -0.87, "Ru": -1.67}, "mean_basin_volumes_Å3": {"Hf": 14.5, "Mn": 18.0, "Ru": 21.3}}, "structure": {"cell": {"a": 3.208, "c": 6.642}, "sites": [["Hf", "2g", 0, 0, 0.2557], ["Mn", "1c", 0.5, 0.5, 0], ["Ru", "1d", 0.5, 0.5, 0.5]], "relaxed_in": "r²SCAN", "starting_structure": "a calculated one from the Alexandria database"}, "ground_state": {"method": "r²SCAN", "program": "our DFT code", "energy_above_hull_meV_per_atom": 79, "magnetic_order": "ferromagnetic", "kind_of_order_is_decided_in_this_method": false}, "notes_on_the_results": {"notes": ["The remaining notes are on the crystal's structure and ground state.", "The magnetic order is undecided, since the lowest states are too close to rank with confidence."]}, "run_times": {"this_property": ["Our DFT code, r²SCAN single point with Bader charges (4 atoms, 3,072 k-points, spin-polarised): 1.9 min on 4 vCPUs (AMD EPYC)."]}}